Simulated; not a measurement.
{"material": "Hf0.5Zr0.5O2 with Al on 3.12% of the cation sites, Y on 3.12% of the cation sites and compensating vacancies on 1.56% of the O sites, stress-free", "wanted": "its permittivity, stiffness and piezoelectric constants", "series": ["Fluorite oxides with 1 Al on cation sites, 1 Y on cation sites and 1 anion vacancy, in a cell of 32 formula units, stress-free: the host changes", "Hf0.5Zr0.5O2 with 1 Al on cation sites, 1 X on cation sites and 1 anion vacancy, in a cell of 32 formula units, stress-free: the element X changes", "Hf0.5Zr0.5O2 with n Al on cation sites, n Y on cation sites and n anion vacancies, in a cell of 32 formula units, stress-free: the number n changes"], "method": "Plane-wave PAW DFT in our DFT code, at 0 K, in a neutral periodic cell of 32 formula units, Hf15Zr15AlYO63, with a smooth cutoff centred at 570 eV (510 in HSE06). Structures were searched with the learned potential PET-MAD, and relaxed on the forces of r²SCAN+rVV10. The cations are in one fixed quasi-random arrangement. Vacancies and guest anions are on the lowest sites that a search of each stress-free phase found. The search for the tetragonal phase leans against forms in which Hf and Zr lose their eighth bond, so such a form can lie lower. The cell's edges are relaxed and its angles held, but for the monoclinic one. Values in r²SCAN, PBEsol, LDA and HSE06 are each relaxed again in that functional, on its own lattice. Gaps are between the last filled and the first empty level on four k-points that include Γ, after a search for lower electronic states. Optical permittivities and Born charges are by perturbation theory, on k-points that our DFT code refines. The ions' harmonic response, the stiffness and the Berry phases are by finite differences on the k-point (¼, ¼, ¼), and in HSE06 on those four points.", "definitions": "Permittivities are relative and at fixed strain, stiffnesses are at fixed field, and piezoelectric constants are the proper ones. All are those of one domain, with no part from moving walls, hopping defects or a change of phase. Axes 1, 2 and 3 are x, y and z, which lie along or near each cell's a, b and c. In the polar phase a is the long axis, and c points along the polarisation as counted from the fluorite structure. The tetragonal phase has a cell like the fluorite's, and its fourfold axis is that of its largest shift, which is usually a. d33f is along c, with the plane across it clamped. A mean is a third of the trace. The effective polar frequency is that at which one vibration with all the Born charges' strength would give the ions' part of the permittivity. The shifts are means along axis 3, for a field or a strain along it, and linearity is tested only there. Coordinations are Hoppe's effective ones.", "known_errors": ["Mean errors of r²SCAN+rVV10 against measurements at room temperature, with marks that were set beforehand: monoclinic and polar fluorites' static permittivity, 17% on 4 values (mark 25%); bulk yttria-stabilised zirconia's static permittivity, 21% on 4 values (mark 20%) and 44% on 1 change with doping, which misses; doped tetragonal and cubic films' static permittivity, 41% on 6 values (mark 25%), which misses; yttria-stabilised zirconia's optical permittivity, 9% on 1 value (mark 10%).", "For HfO2 and its alloys alone, the sizes were off by these amounts: static permittivity −31 to +145% (8 values).", "For ZrO2 and its alloys alone, the sizes were off by these amounts: static permittivity −11 to +27% (6 values); optical permittivity +9% (1 value).", "Laboratories differ by up to about half on these permittivities. Stiffnesses, piezoelectric constants, strained films and uncompensated vacancies weren't checked against measurements.", "Against denser k-meshes, in one or two doped cells, the semilocal permittivities, stiffnesses and e33 moved by 0.2% at most, and the shears' e by under 2%, but the one k-point splits tetragonal HfO2's two equal principal values by up to 6%.", "In 16 polar cells VASP, along our DFT code's patterns of shifts, differed on average by 2.9% in the ions' part of ε33, 3.7% in e33 and 0.6% in C33.", "In 3 doped hafnias, the standard deviation between two or three quasi-random arrangements was 0 to 2% in the monoclinic phase's mean static permittivity, 1 to 5% in the polar one's, 18 to 39% in the tetragonal one's and 7 to 43% in e33.", "In 5 doped zirconias, the standard deviation between two or three quasi-random arrangements was 0 to 1% in the monoclinic phase's mean static permittivity, 1 to 10% in the polar one's, 2 to 7% in the tetragonal one's and 3 to 32% in e33."], "doubts": ["Some of these results are doubtful; see the notes after them."], "phases": {"polar orthorhombic (Pca2₁)": {"mean_static_permittivity": {"r²SCAN+rVV10": 23.1, "r²SCAN": 23.9, "PBEsol": 24.4, "LDA": 23.0, "HSE06": 23.0}, "static_permittivity_11_22_33": {"r²SCAN+rVV10": [19.4, 24.5, 25.3], "r²SCAN": [19.8, 25.6, 26.2], "PBEsol": [20.6, 26.4, 26.2], "LDA": [19.5, 24.7, 24.7], "HSE06": [19.1, 24.6, 25.4]}, "mean_optical_permittivity": {"r²SCAN+rVV10": 4.78, "r²SCAN": 4.76, "PBEsol": 5.2, "LDA": 5.21, "HSE06": 4.45}, "e33_C_per_m2": {"r²SCAN+rVV10": -1.48, "r²SCAN": -1.36, "PBEsol": -1.42, "LDA": -1.59, "HSE06": -1.36}, "e31_C_per_m2": {"r²SCAN+rVV10": -1.6, "r²SCAN": -1.9, "PBEsol": -1.56, "LDA": -1.2, "HSE06": -2.0}, "e32_C_per_m2": {"r²SCAN+rVV10": -1.56, "r²SCAN": -1.56, "PBEsol": -1.52, "LDA": -1.48, "HSE06": -1.51}, "e15_C_per_m2": {"r²SCAN+rVV10": -0.19, "r²SCAN": -0.25, "PBEsol": -0.19, "LDA": -0.1, "HSE06": -0.29}, "e24_C_per_m2": {"r²SCAN+rVV10": 0.75, "r²SCAN": 0.74, "PBEsol": 0.79, "LDA": 0.83, "HSE06": 0.64}, "d33_pm_per_V": {"r²SCAN+rVV10": -2.3, "r²SCAN": -1.8, "PBEsol": -2.2, "LDA": -3.0, "HSE06": -1.8}, "d31_pm_per_V": {"r²SCAN+rVV10": -3.0, "r²SCAN": -4.5, "PBEsol": -3.0, "LDA": -1.3, "HSE06": -5.2}, "d32_pm_per_V": {"r²SCAN+rVV10": -2.2, "r²SCAN": -2.0, "PBEsol": -2.2, "LDA": -2.3, "HSE06": -1.6}, "d15_pm_per_V": {"r²SCAN+rVV10": -2.4, "r²SCAN": -3.5, "PBEsol": -2.5, "LDA": -1.2, "HSE06": -4.2}, "d24_pm_per_V": {"r²SCAN+rVV10": 9.2, "r²SCAN": 9.3, "PBEsol": 10.4, "LDA": 10.3, "HSE06": 7.8}, "d33f_pm_per_V": {"r²SCAN+rVV10": -3.86, "r²SCAN": -3.56, "PBEsol": -3.86, "LDA": -4.15, "HSE06": -3.49}, "C11_C22_C33_GPa": {"r²SCAN+rVV10": [350, 389, 387], "r²SCAN": [325, 386, 388], "PBEsol": [337, 372, 372], "LDA": [374, 391, 386], "HSE06": [317, 395, 396]}, "C23_C13_C12_GPa": {"r²SCAN+rVV10": [129, 106, 138], "r²SCAN": [128, 97, 127], "PBEsol": [126, 105, 134], "LDA": [134, 122, 153], "HSE06": [129, 91, 124]}, "C44_C55_C66_GPa": {"r²SCAN+rVV10": [83, 79, 117], "r²SCAN": [82, 71, 111], "PBEsol": [77, 74, 111], "LDA": [82, 83, 120], "HSE06": [84, 68, 111]}, "Hill_bulk_and_shear_moduli_GPa": {"r²SCAN+rVV10": [207, 103], "r²SCAN": [199, 100], "PBEsol": [201, 98], "LDA": [219, 104], "HSE06": [198, 100]}, "gap_eV": {"r²SCAN+rVV10": 4.14, "r²SCAN": 4.21, "PBEsol": 3.7, "LDA": 3.66, "HSE06": 5.37}, "lattice_constants_A": {"r²SCAN+rVV10": [5.255, 5.049, 5.08], "r²SCAN": [5.273, 5.06, 5.095], "PBEsol": [5.246, 5.043, 5.073], "LDA": [5.198, 5.005, 5.031], "HSE06": [5.266, 5.053, 5.088]}, "what_explains_them_in_r²SCAN+rVV10": {"volume_per_cation_site_A3": 33.69, "density_g_per_cm3": 7.962, "by_element": {"Al": {"coordination": 4.9, "bond_A": 1.882, "bader_charge_e": 2.58, "mean_born_charge_e": 3.09, "shift_against_O_pm_per_MV_per_cm": 0.75, "shift_against_O_pm_per_percent_of_strain": -1.4}, "Hf": {"coordination": 6.7, "bond_A": 2.126, "bader_charge_e": 2.73, "mean_born_charge_e": 5.21, "shift_against_O_pm_per_MV_per_cm": 0.83, "shift_against_O_pm_per_percent_of_strain": -1.02}, "Zr": {"coordination": 6.5, "bond_A": 2.14, "bader_charge_e": 2.69, "mean_born_charge_e": 5.29, "shift_against_O_pm_per_MV_per_cm": 0.9, "shift_against_O_pm_per_percent_of_strain": -1.12}, "Y": {"coordination": 6.8, "bond_A": 2.261, "bader_charge_e": 2.25, "mean_born_charge_e": 3.99, "shift_against_O_pm_per_MV_per_cm": 0.94, "shift_against_O_pm_per_percent_of_strain": -1.59}, "O": {"coordination": 3.3, "bond_A": 2.125, "bader_charge_e": -1.37, "mean_born_charge_e": -2.61}}, "largest_shear_stress_that_the_held_shape_leaves_GPa": 1.0, "anions'_mean_polar_shift_A": 0.252, "vacancies'_and_guest_anions'_sites": [{"what": "anion vacancy", "bonded_sites": ["Al", "Hf", "Zr"], "nearest_dopant_A": 2.0}], "effective_polar_frequency_per_cm": 302, "ions'_part_of_the_permittivity_33": {"linear": 20.5, "between fields of ±1 MV/cm": 20.6}, "with_the_ions_clamped": {"e33_C_per_m2": 0.58, "C33_GPa": 436}, "ions'_part_of_e33_C_per_m2": {"linear": -2.07, "between strains of ±0.5%": -2.07}}}, "tetragonal (P4₂/nmc)": {"mean_static_permittivity": {"r²SCAN+rVV10": 42.7, "r²SCAN": 54.6, "PBEsol": 40.5, "LDA": 40.3, "HSE06": 42.5}, "static_permittivity's_principal_values": {"r²SCAN+rVV10": [19.2, 40.4, 68.4], "r²SCAN": [19.7, 40.4, 103.6], "PBEsol": [20.7, 42.0, 58.8], "LDA": [20.8, 48.0, 52.1], "HSE06": [19.4, 39.6, 68.7]}, "mean_optical_permittivity": {"r²SCAN+rVV10": 4.82, "r²SCAN": 4.79, "PBEsol": 5.25, "LDA": 5.29, "HSE06": 4.49}, "Hill_bulk_and_shear_moduli_GPa": {"r²SCAN+rVV10": [175, 55]}, "gap_eV": {"r²SCAN+rVV10": 4.61, "r²SCAN": 4.63, "PBEsol": 4.13, "LDA": 4.12, "HSE06": 5.8}, "lattice_constants_A": {"r²SCAN+rVV10": [5.182, 5.073, 5.072], "r²SCAN": [5.205, 5.085, 5.087], "PBEsol": [5.167, 5.067, 5.066], "LDA": [5.096, 5.025, 5.019], "HSE06": [5.191, 5.076, 5.079]}, "share_of_Hf_and_Zr_with_eight_bonds_of_those_that_vacancies_allow": {"r²SCAN+rVV10": 0.72, "r²SCAN": 0.61, "PBEsol": 0.65, "LDA": 0.95, "HSE06": 0.61}, "what_explains_them_in_r²SCAN+rVV10": {"volume_per_cation_site_A3": 33.33, "density_g_per_cm3": 8.048, "by_element": {"Al": {"coordination": 4.0, "bond_A": 1.81, "bader_charge_e": 2.59, "mean_born_charge_e": 3.18, "shift_against_O_pm_per_MV_per_cm": 0.52}, "Hf": {"coordination": 6.4, "bond_A": 2.127, "bader_charge_e": 2.73, "mean_born_charge_e": 5.22, "shift_against_O_pm_per_MV_per_cm": 2.34}, "Zr": {"coordination": 6.6, "bond_A": 2.146, "bader_charge_e": 2.69, "mean_born_charge_e": 5.34, "shift_against_O_pm_per_MV_per_cm": 2.26}, "Y": {"coordination": 7.8, "bond_A": 2.32, "bader_charge_e": 2.26, "mean_born_charge_e": 3.97, "shift_against_O_pm_per_MV_per_cm": 2.61}, "O": {"coordination": 3.2, "bond_A": 2.127, "bader_charge_e": -1.37, "mean_born_charge_e": -2.63}}, "largest_shear_stress_that_the_held_shape_leaves_GPa": 1.4, "anions'_mean_tetragonal_shift_along_a_b_c_A": [0.27, 0.05, 0.01], "vacancies'_and_guest_anions'_sites": [{"what": "anion vacancy", "bonded_sites": ["Hf", "Hf", "Zr", "Zr"], "nearest_dopant_A": 4.0}], "effective_polar_frequency_per_cm": 211, "ions'_part_of_the_permittivity_33": {"linear": 51.4, "between fields of ±1 MV/cm": 54.1}}}, "monoclinic (P2₁/c)": {"mean_static_permittivity": {"r²SCAN+rVV10": 18.4, "r²SCAN": 18.8, "PBEsol": 19.6, "LDA": 18.5, "HSE06": 18.1}, "static_permittivity's_principal_values": {"r²SCAN+rVV10": [15.6, 19.3, 20.2], "r²SCAN": [16.0, 19.8, 20.6], "PBEsol": [16.5, 20.6, 21.6], "LDA": [15.5, 19.4, 20.5], "HSE06": [15.7, 18.9, 19.7]}, "mean_optical_permittivity": {"r²SCAN+rVV10": 4.66, "r²SCAN": 4.62, "PBEsol": 5.04, "LDA": 5.05, "HSE06": 4.32}, "Hill_bulk_and_shear_moduli_GPa": {"r²SCAN+rVV10": [184, 97]}, "gap_eV": {"r²SCAN+rVV10": 4.26, "r²SCAN": 4.27, "PBEsol": 3.76, "LDA": 3.74, "HSE06": 5.39}, "lattice_constants_A": {"r²SCAN+rVV10": [5.268, 5.122, 5.197], "r²SCAN": [5.299, 5.144, 5.198], "PBEsol": [5.274, 5.123, 5.186], "LDA": [5.221, 5.078, 5.151], "HSE06": [5.298, 5.148, 5.183]}, "what_explains_them_in_r²SCAN+rVV10": {"angles_deg": [90.0, 90.0, 99.4], "volume_per_cation_site_A3": 34.59, "density_g_per_cm3": 7.756, "by_element": {"Al": {"coordination": 4.9, "bond_A": 1.908, "bader_charge_e": 2.59, "mean_born_charge_e": 3.35, "shift_against_O_pm_per_MV_per_cm": 0.61}, "Hf": {"coordination": 6.7, "bond_A": 2.125, "bader_charge_e": 2.72, "mean_born_charge_e": 5.14, "shift_against_O_pm_per_MV_per_cm": 0.51}, "Zr": {"coordination": 6.6, "bond_A": 2.137, "bader_charge_e": 2.68, "mean_born_charge_e": 5.22, "shift_against_O_pm_per_MV_per_cm": 0.57}, "Y": {"coordination": 6.7, "bond_A": 2.254, "bader_charge_e": 2.24, "mean_born_charge_e": 3.95, "shift_against_O_pm_per_MV_per_cm": 0.49}, "O": {"coordination": 3.4, "bond_A": 2.125, "bader_charge_e": -1.36, "mean_born_charge_e": -2.58}}, "largest_shear_stress_that_the_held_shape_leaves_GPa": 0.5, "vacancies'_and_guest_anions'_sites": [{"what": "anion vacancy", "bonded_sites": ["Al", "Hf", "Zr"], "nearest_dopant_A": 2.0}], "effective_polar_frequency_per_cm": 344, "ions'_part_of_the_permittivity_33": {"linear": 14.5, "between fields of ±1 MV/cm": 14.6}}}}, "changes": {"from": "Hf0.5Zr0.5O2, stress-free", "the polar phase's mean static permittivity": {"r²SCAN+rVV10": 0.2, "r²SCAN": 0.3, "PBEsol": 0.2, "LDA": 0.3, "HSE06": 0.3, "methods_agree_on_the_sign": "too close to tell"}, "the polar phase's e33, in C/m²": {"r²SCAN+rVV10": 0.04, "r²SCAN": 0.01, "PBEsol": 0.02, "LDA": 0.02, "HSE06": -0.01, "methods_agree_on_the_sign": "too close to tell"}, "the polar phase's d33 with its plane clamped, in pm/V": {"r²SCAN+rVV10": 0.02, "r²SCAN": -0.08, "PBEsol": -0.04, "LDA": 0.01, "HSE06": -0.17, "methods_agree_on_the_sign": "too close to tell"}, "the tetragonal phase's mean static permittivity": {"r²SCAN+rVV10": -17.5, "r²SCAN": -22.7, "PBEsol": -22.9, "LDA": -5.9, "HSE06": -20.4, "methods_agree_on_the_sign": "yes"}, "the monoclinic phase's mean static permittivity": {"r²SCAN+rVV10": -0.1, "r²SCAN": 0.0, "PBEsol": 0.2, "LDA": 0.0, "HSE06": 0.0, "methods_agree_on_the_sign": "too close to tell"}}, "r²SCAN+rVV10_structure_of_the_polar_phase": {"cell_A": [[10.509, 0.0, 0.0], [0.0, 10.098, 0.0], [0.0, 0.0, 10.16]], "fractional_positions": {"Al": "0.9475 0.9710 0.9667", "Hf": "0.9854 0.9901 0.5035; 0.0198 0.7604 0.2490; 0.9851 0.4944 0.5028; 0.0143 0.2570 0.7517; 0.7352 0.7583 0.4973; 0.7340 0.2582 0.5010; 0.5151 0.7590 0.7508; 0.5179 0.7594 0.2524; 0.4895 0.4945 0.9995; 0.4846 0.4902 0.4999; 0.5167 0.2605 0.7490; 0.2671 0.9893 0.2556; 0.2326 0.7602 0.0050; 0.2336 0.7593 0.5052; 0.2537 0.2632 0.9897", "Zr": "0.0119 0.7597 0.7550; 0.9875 0.4869 0.0022; 0.0124 0.2633 0.2667; 0.7587 0.9958 0.7423; 0.7759 0.9911 0.2437; 0.7336 0.7534 0.0011; 0.7681 0.4931 0.2525; 0.7400 0.2566 0.0012; 0.4838 0.9918 0.0020; 0.4850 0.9881 0.5017; 0.5197 0.2574 0.2505; 0.2606 0.9938 0.7557; 0.2637 0.4994 0.7484; 0.2669 0.4945 0.2482; 0.2365 0.2576 0.5018", "Y": "0.7635 0.4926 0.7498", "O": "0.8517 0.8590 0.8681; 0.8834 0.8536 0.6201; 0.8683 0.8542 0.3688; 0.8964 0.8556 0.1122; 0.9377 0.5958 0.8336; 0.8227 0.5931 0.5590; 0.9383 0.5885 0.3191; 0.8184 0.5869 0.0721; 0.8764 0.3456 0.8803; 0.8868 0.3504 0.6221; 0.8675 0.3559 0.3791; 0.8890 0.3527 0.1305; 0.9329 0.0839 0.8157; 0.8171 0.0887 0.5651; 0.9389 0.0890 0.3239; 0.8495 0.0918 0.0634; 0.6059 0.9007 0.8725; 0.6326 0.8886 0.6230; 0.6179 0.8940 0.3743; 0.6410 0.8928 0.1245; 0.6749 0.6679 0.8290; 0.5708 0.6553 0.5735; 0.6841 0.6602 0.3206; 0.5671 0.6583 0.0773; 0.6128 0.3869 0.8799; 0.6273 0.3872 0.6198; 0.6174 0.3924 0.3751; 0.6399 0.3928 0.1250; 0.6828 0.1608 0.8214; 0.5711 0.1517 0.5764; 0.6905 0.1592 0.3182; 0.5764 0.1527 0.0756; 0.3578 0.8610 0.8780; 0.3818 0.8556 0.6278; 0.3671 0.8527 0.3775; 0.3907 0.8574 0.1269; 0.4326 0.5940 0.8234; 0.3207 0.5915 0.5703; 0.4346 0.5895 0.3197; 0.3178 0.5880 0.0699; 0.3697 0.3630 0.8695; 0.3838 0.3554 0.6234; 0.3659 0.3566 0.3721; 0.3934 0.3565 0.1197; 0.4245 0.1022 0.8316; 0.3180 0.0910 0.5779; 0.4349 0.0908 0.3245; 0.3070 0.0935 0.0778; 0.0954 0.8933 0.8969; 0.1326 0.8944 0.6337; 0.1173 0.8923 0.3841; 0.1486 0.8803 0.1413; 0.1846 0.6674 0.8233; 0.0725 0.6564 0.5788; 0.1855 0.6572 0.3290; 0.0769 0.6443 0.0836; 0.1224 0.3962 0.8754; 0.1340 0.3915 0.6261; 0.1170 0.3964 0.3768; 0.1362 0.3559 0.1229; 0.1745 0.1568 0.8357; 0.0694 0.1560 0.5744; 0.1805 0.1562 0.3225"}}, "notes_on_the_results": {"doubts": ["In r²SCAN+rVV10, r²SCAN, PBEsol and HSE06 the tetragonal cell has distorted with the cell's own period, and only 61 to 72% of the Hf and Zr that could have eight bonds keep them. That can halve its permittivity. The other methods are in a less distorted form."]}, "run_times": ["one phase's search with PET-MAD, and its r²SCAN+rVV10 relaxations in our DFT code, 6 runs (95 atoms): 508 to 2,818 s each on 8 vCPUs (AMD EPYC).", "r²SCAN+rVV10 relaxations and responses to fields and strains, for 3 phases, in our DFT code (95 atoms): 3,902 s on 16 vCPUs (AMD EPYC).", "the phases relaxed again in r²SCAN, in our DFT code, with steps from PET-MAD (95 atoms): 209 s on 8 vCPUs (AMD EPYC).", "r²SCAN relaxations and responses to fields and strains, for 3 phases, in our DFT code (95 atoms): 2,105 s on 16 vCPUs (AMD EPYC).", "the phases relaxed again in PBEsol, in our DFT code, with steps from PET-MAD (95 atoms): 170 s on 8 vCPUs (AMD EPYC).", "PBEsol relaxations and responses to fields and strains, for 3 phases, in our DFT code (95 atoms): 1,903 s on 16 vCPUs (AMD EPYC).", "the phases relaxed again in LDA, in our DFT code, with steps from PET-MAD (95 atoms): 246 s on 8 vCPUs (AMD EPYC).", "LDA relaxations and responses to fields and strains, for 3 phases, in our DFT code (95 atoms): 897 s on 16 vCPUs (AMD EPYC).", "HSE06 relaxations and responses to fields and strains, for 3 phases, in our DFT code (95 atoms): 422 s on one H200."]}